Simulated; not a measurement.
{"formula": "C8H11ClOPtS", "space_group": "P-1", "property": "orbital make-up of the electronic states", "method": {"name": "r²SCAN+rVV10, with Löwdin's projections of the states", "program": "our DFT code", "known_error": "In our tests on 61 crystals, our DFT code and VASP agreed within 0.05 eV on a centre and 1 point on a share nine times in ten, but another choice of orbitals often changes a share by 10 to 60% of itself, and typically moves a centre by 0.1 eV, or by 0.3 for an early metal's d and 0.7 for a metal's p."}, "notes": ["Our DFT code projects the states on free atoms' orbitals, made orthogonal by Löwdin's method, and our own script averages over energy, so counts and shares are approximate.", "A shell's centre is the mean energy of the middle 80% of its filled states, over all its element's atoms, and its marks are the means around their 10% and 90% points. Its count includes its share of the bonds, so a formally empty shell has one too.", "What a shell has below the lowest energy that is counted, as in the 2s bands of N, O and F, is left out, so its count can be short.", "Energies are from the valence-band top, and states are counted down to −12 eV. A shell may have gaps between its marks, so its centre is a mean and needn't be a level. Weight in a distant band can pull a mark far out, and the centre too.", "The shares of the highest filled and the lowest empty state are means over any states that are degenerate with them. Those within 0.3 eV can differ, since a flatter band nearby can outweigh that state.", "The rest of the states lies in shells that aren't named, such as most elements' outer s, or in no orbital, as between the atoms. Most metals' empty p shells aren't projected on, so their neighbours' counts and shares take in part of that weight.", "These states are calculated without spin–orbit coupling, which would split Pt 5d.", "The remaining notes are on the crystal's structure and ground state.", "In a crystal of molecules, the gap in r²SCAN+rVV10 was typically 35 to 45% narrower than by G₀W₀ in our tests.", "With spin–orbit coupling a gap in r²SCAN+rVV10 is usually too narrow, so it needn't be nearer the real one than the gap without."], "values": {"filled_shells": {"Pt 5d": {"electrons_per_atom": 8.7, "centre_eV": -1.74, "lower_mark_eV": -5.2, "upper_mark_eV": -0.2}, "H 1s": {"electrons_per_atom": 0.7, "centre_eV": -5.46, "lower_mark_eV": -9.2, "upper_mark_eV": -2.8}, "C 2p": {"electrons_per_atom": 3.0, "centre_eV": -4.35, "lower_mark_eV": -8.4, "upper_mark_eV": -0.7}, "O 2p": {"electrons_per_atom": 4.8, "centre_eV": -3.13, "lower_mark_eV": -6.7, "upper_mark_eV": -1.3}, "S 3p": {"electrons_per_atom": 2.4, "centre_eV": -6.34, "lower_mark_eV": -8.7, "upper_mark_eV": -3.3}, "Cl 3p": {"electrons_per_atom": 5.5, "centre_eV": -2.98, "lower_mark_eV": -5.1, "upper_mark_eV": -0.9}}, "shares_within_0.3_eV_of_the_valence_band_top_percent": {"C 2p": 44, "Pt 5d": 38, "Cl 3p": 4, "O 2p": 3, "S 3p": 1, "H 1s": 1, "the rest": 8}, "shares_within_0.3_eV_of_the_conduction_band_bottom_percent": {"Pt 5d": 33, "C 2p": 21, "S 3p": 9, "Cl 3p": 8, "O 2p": 4, "H 1s": 3, "the rest": 22}, "shares_of_the_highest_filled_state_percent": {"C 2p": 45, "Pt 5d": 36, "Cl 3p": 8, "O 2p": 4, "S 3p": 1, "the rest": 5}, "shares_of_the_lowest_empty_state_percent": {"Pt 5d": 32, "C 2p": 23, "S 3p": 8, "Cl 3p": 8, "H 1s": 4, "O 2p": 3, "the rest": 22}}, "structure": {"cell": {"a": 5.805, "b": 7.867, "c": 11.275, "alpha": 100.22, "beta": 103.57, "gamma": 93.79}, "sites": [["Pt", "2i", 0.115, 0.4407, 0.3654], ["H", "2i", -0.0168, 0.5556, 0.1151], ["H", "2i", 0.1319, 0.0403, 0.4067], ["H", "2i", 0.1694, 0.2127, 0.7019], ["H", "2i", 0.1981, 0.7254, 0.0012], ["H", "2i", 0.254, 0.9275, 0.2866], ["H", "2i", 0.2844, 0.2862, 0.0915], ["H", "2i", 0.3316, 0.066, 0.1053], ["H", "2i", 0.4264, 0.1113, 0.3988], ["H", "2i", 0.3769, 0.1576, 0.9063], ["H", "2i", 0.3809, 0.3813, 0.5875], ["H", "2i", 0.5145, 0.2459, 0.2164], ["C", "2i", 0.1696, 0.6048, 0.1554], ["C", "2i", 0.2486, 0.0526, 0.3452], ["C", "2i", 0.2872, 0.5737, 0.2715], ["C", "2i", 0.2903, 0.7, 0.0908], ["C", "2i", 0.338, 0.1989, 0.1553], ["C", "2i", 0.3548, 0.2634, 0.7424], ["C", "2i", 0.4715, 0.2344, 0.8583], ["C", "2i", 0.4744, 0.3589, 0.6777], ["O", "2i", 0.1029, 0.8939, 0.8371], ["S", "2i", 0.1252, 0.1935, 0.2455], ["Cl", "2i", 0.1251, 0.6991, 0.5136]], "relaxed_in": "r²SCAN+rVV10", "starting_structure": "a measured one from the Crystallography Open Database"}, "ground_state": {"method": "r²SCAN+rVV10", "program": "our DFT code", "energy_above_hull_meV_per_atom": 206, "magnetic_order": "none"}, "notes_on_the_results": {"notes": ["The remaining notes are on the crystal's structure and ground state.", "Its volume ends 6% smaller than in the measured structure from which it began. The calculation leaves out thermal and zero-point expansion."]}, "run_times": {"this_property": ["Our DFT code, r²SCAN+rVV10 single point with density of states (46 atoms, 60 k-points, 480-point k-mesh for the density of states): 67 s on 16 vCPUs (AMD EPYC)."]}}